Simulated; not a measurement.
{"formula": "K2In2Te3", "space_group": "C2/m", "property": "relaxed structure and formation energy", "method": {"name": "r²SCAN+rVV10", "program": "dft", "known_error": "On compounds with a large volume per atom in our tests, it missed measured formation enthalpies by 0.06 eV per atom and volumes by 1.7% on average. Its competing phases and elements may have used any of our builds. Put on one zero, their energies agreed within 0.13 meV per atom in nine of ten, but about one magnetic run in fifty ended in another state."}, "notes": ["A learned potential took the relaxation's first steps, and DFT finished it. No distortion of lower symmetry was looked for, except any that an order of spins or orbitals brings, so the crystal may be unstable against one.", "The values with spin–orbit coupling rest on a further run, with no atom moved. All the others leave it out.", "The hull is built from a list of measured and predicted phases of these elements, in the same method. Most of those were relaxed by a learned potential and then loosely by DFT, which in a few left the potential's cell as it was.", "A label such as K1 counts that element's sites, in the structure's order.", "The formation energy is relative to bcc K, fcc In and trigonal Te.", "Our list of phases has no other structure of this formula, so none was compared.", "The gap in r²SCAN+rVV10 is typically 20 to 30% too narrow, by our tests."], "values": {"formation_energy_eV_per_atom": -0.882, "energy_above_hull_meV_per_atom": 0, "cohesive_energy_eV_per_atom": 2.97, "band_gap_eV": 1.32, "gap_is_direct": true, "least_direct_gap_eV": 1.32, "density_g_per_cm3": 4.4, "volume_Å3_per_atom": 37.25, "magnetic_order": "none", "formation_energy_with_spin_orbit_eV_per_atom": -0.878, "band_gap_with_spin_orbit_eV": 1.22, "least_direct_gap_with_spin_orbit_eV": 1.22, "dimensions_of_bonding": 3, "is_polar": false, "nearest_neighbours_Å": {"In–In": 2.77, "In–Te": 2.85, "K–Te": 3.51}, "neighbours": {"K1": "6 Te at 3.52 Å [KTe₆ octahedron, angles 80 to 100°]", "K2": "6 Te (2 at 3.63 and 4 at 3.64 Å) [KTe₆ octahedron, angles 78 to 102°]", "K3": "6 Te (2 at 3.51, 2 at 3.52 and 2 at 3.53 Å) [KTe₆ octahedron, angles 80 to 101°]", "In": "1 In at 2.77 Å and 3 Te at 2.85 Å [InTe₃, with angles of 105 and 106°]", "Te1": "2 In at 2.85 Å (106° apart) and 4 K (2 at 3.51, 1 at 3.52 and 1 at 3.63 Å)", "Te2": "2 In at 2.85 Å (106° apart) and 4 K (2 at 3.52, 1 at 3.53 and 1 at 3.64 Å)"}, "lowest_mixture_of_other_formulas": [{"formula": "KInTe2", "space_group": "I4/mcm", "share_of_atoms": 0.571, "formation_energy_eV_per_atom": -0.881, "structure_is_from": "the Materials Project"}, {"formula": "KInTe", "space_group": "Cmcm", "share_of_atoms": 0.429, "formation_energy_eV_per_atom": -0.832, "structure_is_from": "Alexandria"}], "energy_above_that_mixture_meV_per_atom": -21}, "structure": {"cell": {"a": 7.885, "b": 13.646, "c": 10.042, "beta": 105.11}, "sites": [["K", "2a", 0, 0, 0], ["K", "2d", 0, 0.5, 0.5], ["K", "4g", 0, 0.3356, 0], ["In", "8j", 0.0472, 0.1671, 0.6427], ["Te", "4i", 0.2511, 0, 0.7571], ["Te", "8j", 0.2462, 0.1672, 0.2408]], "relaxed_in": "r²SCAN+rVV10", "before_relaxation": {"source": "a calculated one, made by putting other elements into a structure from the Materials Project or the Crystallography Open Database and relaxing it with the learned potential PET-OMat", "space_group": "C2/m", "cell": {"a": 8.072, "b": 13.986, "c": 10.193, "beta": 105.34}, "sites": [["K", "2a", 0, 0, 0], ["K", "2d", 0, 0.5, 0.5], ["K", "4g", 0, 0.3356, 0], ["In", "8j", 0.0472, 0.1667, 0.643], ["Te", "4i", 0.2463, 0, 0.7571], ["Te", "8j", 0.2442, 0.17, 0.2413]]}}, "notes_on_the_results": {"notes": ["Through its 3 Te, In shares corners with 3 In (In–Te–In 106°). That count leaves out K.", "No moments survive from a start with parallel spins.", "The band gap is direct, at the zone-boundary point k = (0, 0, 0.5). Here k is in the reciprocal axes of the conventional cell."]}, "run_times": {"relaxation_and_ground_state": ["The learned potential PET-MAD, first guess at the structure, which DFT may not use (14 atoms): 11 s on 4 vCPUs (AMD EPYC).", "r²SCAN+rVV10 single point, 2 runs (14 atoms): 11 s (18 k-points, spin-polarised) and 11 s (12 k-points) on 4 vCPUs.", "r²SCAN+rVV10 relaxation, 2 runs (14 atoms): 20 s (96 k-points, 2 steps) and 83 s (18 k-points, 6 steps) on 4 vCPUs (AMD EPYC).", "r²SCAN+rVV10 single point with band energies (14 atoms, 18 k-points, bands at 54 k-points): 35 s on 4 vCPUs (Intel Xeon Platinum 8488C).", "r²SCAN+rVV10 single point with band energies (14 atoms, 18 k-points, bands at 15 k-points): 9 s on 16 vCPUs (AMD EPYC).", "r²SCAN+rVV10+SOC single point with band energies (14 atoms, 12 k-points, bands at 10 k-points): 3 s on one H100 GPU.", "Together these used 14 vCPU-minutes and 3 s of an H100."]}}